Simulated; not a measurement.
{"formula": "K2Se2S", "space_group": "Cmc2_1", "property": "band gap", "method": {"name": "HSE06, without phonons or spin–orbit coupling, but for the values that name the coupling", "program": "dft", "known_error": "In our tests on 150 semiconductors to which it gave 1 to 4 eV, HSE06 missed the measured gap by 0.3 eV on average, and was up to about 1 eV too narrow in ionic ones."}, "notes": ["Coordinates of k are in the reciprocal axes of the conventional cell."], "values": {"band_gap_eV": 1.8, "gap_type": "indirect", "valence_top_at": "zone-boundary point k = (0.5, 0.5, 0)", "conduction_bottom_at": "zone-boundary point k = (0, 1, 0)", "least_direct_gap_eV": 2.02, "least_direct_gap_at": "zone-boundary point k = (0, 1, 0)", "band_gap_with_spin_orbit_eV": 1.79}, "structure": {"cell": {"a": 7.526, "b": 10.462, "c": 7.421}, "sites": [["K", "4a", 0, 0.091, 0], ["K", "4a", 0, 0.3985, 0.246], ["Se", "8b", 0.2396, 0.3442, 0.8608], ["S", "4a", 0, 0.304, 0.6876]], "relaxed_in": "r²SCAN+rVV10", "starting_structure": "a calculated one, made by putting other elements into a structure from the Materials Project or the Crystallography Open Database and relaxing it with the learned potential PET-OMat"}, "ground_state": {"method": "r²SCAN+rVV10", "program": "dft", "energy_above_hull_meV_per_atom": 32, "band_gap_eV": 1.11, "magnetic_order": "none"}, "notes_on_the_results": {"notes": ["The gap with spin–orbit coupling is HSE06's, less the 0.01 eV that the coupling takes from the gap in r²SCAN on this structure."]}, "run_times": {"this_property": ["HSE06 single point (10 atoms, 64 k-points): 21 s on 16 vCPUs (Intel Xeon).", "r²SCAN single point, 2 runs (10 atoms): 15 s (36 k-points) and 30 s (128 k-points) on 4 vCPUs (Intel Xeon).", "r²SCAN single point with band energies, 2 runs (10 atoms, 36 k-points): 15 s (bands at 19 k-points) and 36 s (bands at 53 k-points) on 4 vCPUs (Intel Xeon).", "r²SCAN+SOC single point with band energies (10 atoms, 36 k-points, with a search for the band edges over many further k-points): 83 s on 16 vCPUs (Intel Xeon).", "Together these used 34 vCPU-minutes.", "Of these, the runs added for a study of the band edges with spin–orbit coupling (methods run: r²SCAN, r²SCAN+SOC) used 29 vCPU-minutes.", "A calculation may also rest on runs that weren't added for it."]}}